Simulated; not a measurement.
{"formula": "Mg3N2", "space_group": "Ia-3", "property": "point defect", "of": {"defect": "N vacancy", "site": ["N", "8a", 0, 0, 0]}, "method": {"name": "r²SCAN supercell at one k-point, searched from several starting structures in PBEsol, corrected for its size, and set against HSE06's band edges", "program": "VASP 6.6.1, with our DFT code for the band edges and the permittivity, and pydefect 0.10.1 for the correction", "known_error": "Seven anion vacancies' levels were 0.6 eV from measured ones on average; formation energies were 0.5 eV off for Schottky and Frenkel pairs, nearly all in halides, and a like calculation of neutral oxygen vacancies was 0.8 eV off."}, "notes": ["Aligned by the mean electrostatic potential, HSE06's valence-band top lies 0.60 eV below r²SCAN's, and its conduction-band bottom 0.06 eV below r²SCAN's, whose gap is 2.21 eV with the supercell's settings. Unless it is said below, a deep level stays put while those edges move, so its depth changes by that edge's shift.", "The remaining notes are on the crystal's structure and ground state.", "The gap in r²SCAN is typically 20 to 30% too narrow, by our tests."], "caution": "Some of these results are doubtful; see the notes after them.", "values": {"host_band_gap_eV": 2.75, "stable_charges": [3, 2, 1, 0], "transition_levels": [{"charges": "+3/+2", "above_valence_band_eV": 0.29, "below_conduction_band_eV": 2.46}, {"charges": "+2/+1", "above_valence_band_eV": 1.09, "below_conduction_band_eV": 1.67}, {"charges": "+1/0", "above_valence_band_eV": 2.72, "below_conduction_band_eV": 0.03, "kind": "shallow donor"}], "formation_energy_with_fermi_level_at_valence_band_top_eV": {"+3": -2.48, "+2": -2.19, "+1": -1.1, "0": 1.62}, "formation_energy_with_fermi_level_in_mid_gap_eV": 0.27, "growth_for_these_energies": {"favours_the_defect": "most", "chemical_potentials_from_elements_at_0_K_eV": {"N": -2.31}, "in_equilibrium_with": ["elemental Mg"]}, "opposite_growth": {"chemical_potentials_from_elements_at_0_K_eV": {"N": -1.03}, "in_equilibrium_with": ["N₂ gas at 1000 K and 1 bar"], "adds_to_formation_energy_eV": 1.27}, "unpaired_electrons": {"+3": 0, "+2": 1, "+1": 0}, "capture_of_a_carrier": {"charge_before": 2, "captures": "electron", "zero_phonon_line_eV": 1.66, "relaxation_energy_eV": 0.56, "mean_phonon_energy_meV": 50, "huang_rhys_factor": 11.1, "classical_barrier_to_nonradiative_capture_eV": 0.54, "emission_peak_if_radiative_eV": 1.1, "emission_width_at_300_K_eV": 0.46}}, "structure": {"cell": {"a": 9.932}, "sites": [["Mg", "48e", 0.0978, 0.139, 0.6323], ["N", "8a", 0, 0, 0], ["N", "24d", 0.2808, 0, 0.25]], "relaxed_in": "r²SCAN", "starting_structure": "a calculated one from the Materials Project"}, "ground_state": {"method": "r²SCAN", "program": "our DFT code", "energy_above_hull_meV_per_atom": 0, "magnetic_order": "none"}, "notes_on_the_results": {"notes": ["Charges from +3 to −1 were calculated, in a supercell of 80 atoms whose images lie 9.9 Å apart. There, at one mean-value k-point, away from Γ, VASP relaxed eleven defect structures with PBEsol, and then, with r²SCAN, the best at each charge that the defect held. A relaxation stops, often at its first step in the second functional, once it is predicted to gain under 4 meV more in the first or 8 meV in the second, and that gain is counted. One that runs out of steps may have up to 50 meV left. The size correction (after Kumagai and Oba) uses a static permittivity of 9.7. Of two sites it is on the one that is lowest at a charge of +3, by 0.21 eV in PBEsol. Its other charges were started only there, and on another site its levels may differ.", "The level (+1/0) is shallow: no deeper state of its electron was found by a search that began in PBEsol, and a hydrogen-like model with a calculated band mass of 0.22 free-electron masses binds it by roughly 0.032 eV.", "At a charge of +3, its 6 nearest Mg (at first 2.14 Å away) move about 0.35 Å outwards. At a charge of +2, with one unpaired electron, its 6 nearest Mg (at first 2.14 Å away) move about 0.25 Å outwards. At a charge of +1, its 6 nearest Mg (at first 2.14 Å away) move about 0.15 Å outwards.", "At a charge of +2 the defect can capture an electron from the conduction-band bottom, which frees 1.66 eV. The atoms then move, by 1.6 amu^½ Å in mass-weighted distance, and give 0.56 eV to phonons, so the emission peaks at 1.10 eV. Of that relaxation, 0.20 eV is the correction for the cell's size, mostly for the ions' polarisation beyond it. The motion and its forces are only those within the cell. By the forces that set off that motion, the phonons' mean energy is 50 meV, and so the Huang–Rhys factor is 11. That makes the band 0.40 eV wide at half its height in the cold, and 0.46 eV at 300 K. The two states' parabolas cross 0.54 eV up, which is the classical barrier to capture without light. Any error in HSE06's gap passes into these energies. Stiff modes rule the phonons' mean energy, so the Huang–Rhys factor is a lower bound. In our tests in GaN, this method's emission peaks were 0.15 to 0.9 eV too low.", "That near the valence-band top, and at so high a charge, (+3/+2) may not lie in the gap at all, given the error of the correction for the cell's size. No search was made for a distortion that traps its electron on the host's atoms, and one so light is taken to stay free.", "With the Fermi level at the valence-band top, the formation energy is 5.62 eV at a charge of −1. By these runs that charge is never stable, and in a larger cell the defect may not keep it.", "N₂ is taken as no richer than at 1000 K and 1 bar, and all else is at 0 K. With the Fermi level less than 1.10 eV above the valence-band top its energy is below zero, so it would form until it had pushed the Fermi level back.", "The size correction reaches 1.6 eV, so the energy at a charge of +3 is less sure. The level (+3/+2) lies inside r²SCAN's own valence band, and would leave the gap if it moved with that edge to HSE06's. HSE06 often makes so wide a gap too narrow, by a few tenths of an eV or, in the widest, by over 2 eV, so levels may lie further from one edge or both than is given, and one just inside the true gap may be missed. The edges' error also passes into the formation energies of charged states, and of those with a shallow or localised carrier."]}, "run_times": {"this_property": ["Our DFT code, r²SCAN single point (40 atoms, 3×3×3 k-mesh): 6 s on 4 vCPUs (Intel Xeon).", "Our DFT code, HSE06 single point with band energies (40 atoms, 3×3×3 k-mesh, bands at 1 k-point): 51 s on 16 vCPUs (AMD EPYC).", "Our DFT code, r²SCAN single point with band energies (40 atoms, 32 k-points, bands at 4 k-points): 11 s on 4 vCPUs (Intel Xeon).", "Our DFT code, r²SCAN DFPT Γ-point phonons, permittivity and Born charges with their ground state (40 atoms, 32 k-points, 32-point k-mesh for the density and further k-points of its own for the field's response): 98 s on 16 vCPUs (AMD EPYC).", "pydefect, finite-size charge corrections, 15 runs: 2 to 3 s each on 4 vCPUs (AMD EPYC), summing to 39 s.", "Its runs, timed or not, include those on the perfect crystal, and any on an element, but not those behind its hull of competing phases."]}}